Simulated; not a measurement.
{"material": "amorphous SiO₂/largely crystalline HfO₂ with an oxide layer of 75% La and 25% Mg", "family": "dipole layers between amorphous silica and largely crystalline hafnia", "design": {"dopant": "La", "codopant": "Mg", "share": 25}, "added_cations_1e14_per_cm2": {"La": 5.44, "Mg": 1.81}, "method": "Learned potentials made this structure. NEP89 quenched the two films, and PET-MAD relaxed them, and then, with every mass set to 25 u, melted the middle of the stack at 5000 K, held it at 3200 K for 4.5 ps, cooled it to 1400 K in 9 ps and then to 100 K, and relaxed it. r²SCAN at 500 eV (PAW, Γ point, dipole correction) then relaxed it for up to 12 steps, towards 0.12 eV/Å. Atoms tagged 0 stayed where the potentials put them, and those tagged 2 moved as one body. The undoped stacks' and crystalline oxides' values were calculated beforehand in the DFT code, with the same PAW files. A threshold shift is the vacuum step of a blank, which is the same stack with a layer of HfO₂, less this stack's.", "check_against_measurements": "This method missed its check: for six elements, differences between mean shifts were 0.32 V off, where 0.25 was allowed and predicting no change gives 0.44. That supports a large change's direction, and not its size. The other quantities are unchecked.", "limits": "There is no silicon channel, gate metal or fixed charge, and the layer was put at the interface by hand. The potentials have no explicit long-range electrostatics. PET-MAD's energies favour large dipoles more than r²SCAN's do, so it probably exaggerates differences between layers. The slab's free faces can set its gap. The melt's height is fixed by an assumed volume for each oxide, which the added thickness mostly repeats.", "note": "This is one small glass. Its step scatters from glass to glass by 0.6 to 1.2 V, depending on the layer, so only the mean of many is a prediction. A state's shares are as the DFT code divides it among the atoms, and another division would give other shares.", "zero_of_the_shifts": "The blank only adds HfO₂ to HfO₂, which should shift nothing, yet its vacuum step lies 0.26 ± 0.05 V from that of the stack with no layer, for an unknown cause. So the zero of these shifts is unsure by about that much, and those from the blank were mostly more negative than the measured ones.", "threshold_shift_of_all_cells_V": {"mean": -0.544, "standard_error": 0.069, "cells": 126, "mean_from_the_stack_with_no_layer": -0.279}, "r2SCAN": {"vacuum_step_hafnia_less_silica_eV": 0.019, "slab_gap_eV": 3.635, "highest_filled_state_shares": {"Si": 0.0, "O": 0.92, "Hf": 0.04, "La": 0.03, "Mg": 0.01}, "lowest_empty_state_shares": {"Si": 0.23, "O": 0.61, "Hf": 0.0, "La": 0.16, "Mg": 0.0}, "threshold_shift_V": -1.545, "largest_force_left_eV_per_angstrom": 0.814, "dopants": {"La": {"effective_coordination_number": 5.05, "oxygen_bond_angstrom": 2.398, "share_of_its_oxygens_on_Si": 0.52, "share_of_its_oxygens_on_Hf": 0.63}, "Mg": {"effective_coordination_number": 4.48, "oxygen_bond_angstrom": 2.011, "share_of_its_oxygens_on_Si": 0.3, "share_of_its_oxygens_on_Hf": 0.8}}, "Si_O_Si_bridges": 40, "oxygens_on_one_Si": 16, "O_O_bonds": 0}, "structure_from_the_learned_potentials": {"cell_angstrom": [10.5, 10.5, 29.0], "elements": "Si Si O O Si O Si O Si Si O O O O O O Si O O Si O O Si O O O O O Si O O O O Si O O Si Si O O Si O Si Si O O Si Si O O O O O O Si O O O O O O O Si O O Si O Si Si O O Si O O O Hf Hf O Hf Hf O Hf Hf O O O O O O Hf O O O O O O O O O Hf Hf O O O Hf Hf O O O Hf O O O O Hf O Hf O O Hf Hf O Hf Hf Hf Hf O O O O O Hf O Hf O O O O O Hf O O O Hf O O O La O O O La O O La O O La O Mg Mg La La", "tags": "1010111100011110001000011011000000011001111000111010100111000110000100011122122211121221221112212221211211121222212111221211212111222211212111221111111111111111111", "positions_angstrom": [[0.912, 3.992, 11.759], [3.743, 7.962, 6.107], [0.187, 1.335, 15.921], [6.683, 7.696, 8.002], [9.432, 0.293, 16.104], [1.12, 7.628, 9.542], [7.21, 10.068, 11.677], [2.738, 5.667, 9.208], [7.82, 4.75, 7.16], [2.595, 2.684, 7.436], [5.491, 1.182, 6.273], [3.563, 1.017, 13.26], [7.605, 6.161, 12.851], [6.049, 0.18, 12.655], [6.564, 9.976, 10.17], [7.615, 5.301, 8.678], [2.109, 6.927, 8.416], [10.08, 1.79, 8.273], [6.453, 6.747, 10.456], [6.416, 6.373, 8.886], [4.412, 10.348, 8.235], [3.906, 3.559, 7.756], [4.159, 0.345, 6.699], [9.961, 9.495, 10.203], [7.461, 8.54, 12.164], [9.396, 4.462, 6.997], [3.782, 5.934, 12.14], [4.375, 0.687, 10.698], [6.806, 7.455, 6.39], [1.114, 6.364, 7.284], [6.284, 1.548, 8.77], [2.072, 2.208, 8.873], [2.573, 7.153, 5.255], [4.028, 4.717, 8.877], [5.128, 5.672, 8.224], [0.294, 3.658, 10.267], [9.972, 8.049, 9.561], [6.64, 1.864, 7.204], [7.368, 5.939, 6.135], [2.539, 3.824, 15.028], [2.58, 7.224, 15.668], [0.915, 5.573, 12.233], [10.171, 10.487, 11.464], [9.496, 8.738, 6.462], [3.752, 9.564, 5.807], [1.523, 3.654, 6.763], [4.43, 0.109, 12.243], [0.568, 2.218, 9.515], [4.545, 4.148, 10.287], [0.493, 5.216, 5.067], [8.606, 0.396, 11.844], [6.892, 3.44, 6.927], [0.24, 3.397, 13.123], [9.544, 8.254, 8.023], [1.056, 6.641, 5.692], [9.064, 7.104, 10.531], [0.592, 9.836, 12.592], [0.445, 1.23, 10.774], [3.296, 7.754, 7.671], [2.926, 1.389, 6.546], [8.011, 1.134, 6.807], [1.677, 7.172, 14.256], [3.958, 4.364, 11.816], [10.473, 7.84, 5.51], [5.292, 7.533, 5.774], [9.605, 1.288, 6.779], [10.063, 10.273, 6.397], [5.385, 0.38, 9.462], [0.107, 3.94, 6.059], [7.954, 8.522, 5.92], [10.096, 2.412, 5.67], [7.692, 7.027, 11.514], [3.596, 2.053, 19.232], [8.716, 2.118, 19.611], [1.939, 4.058, 22.116], [8.659, 0.557, 23.498], [7.191, 2.646, 18.452], [4.657, 7.563, 21.922], [3.412, 0.559, 23.507], [6.073, 2.309, 22.397], [0.364, 7.646, 18.182], [1.89, 9.042, 18.399], [4.057, 2.544, 14.51], [9.91, 4.061, 21.912], [0.61, 2.289, 20.276], [9.908, 0.56, 21.916], [4.708, 2.313, 23.874], [5.95, 9.307, 20.21], [4.658, 0.563, 21.92], [0.826, 5.809, 22.398], [0.255, 5.842, 20.246], [7.25, 6.052, 16.207], [8.276, 7.318, 18.444], [9.907, 7.56, 21.912], [1.938, 7.561, 22.117], [10.013, 9.334, 15.615], [9.956, 2.312, 23.872], [7.516, 9.31, 23.921], [7.515, 5.805, 23.926], [7.201, 9.239, 18.319], [6.073, 9.309, 22.4], [0.293, 4.218, 18.086], [8.256, 0.876, 15.146], [2.265, 2.31, 23.933], [9.758, 7.692, 19.849], [10.001, 0.534, 19.651], [9.857, 5.08, 15.149], [2.266, 9.31, 23.932], [0.676, 9.205, 20.259], [3.41, 7.56, 23.509], [7.188, 0.559, 22.106], [4.658, 4.067, 21.922], [1.938, 0.56, 22.119], [1.698, 6.084, 16.422], [0.825, 2.309, 22.401], [5.938, 2.369, 20.293], [6.765, 5.835, 18.135], [8.638, 9.433, 19.868], [9.957, 9.306, 23.872], [8.662, 7.556, 23.498], [9.886, 3.927, 19.76], [7.514, 2.307, 23.921], [4.83, 0.646, 19.77], [4.542, 7.704, 19.802], [0.824, 9.309, 22.4], [1.097, 4.991, 14.315], [7.188, 4.059, 22.107], [2.785, 7.264, 19.097], [8.031, 4.597, 19.158], [2.891, 4.504, 18.838], [7.184, 7.557, 22.114], [3.41, 4.059, 23.508], [9.957, 5.807, 23.869], [8.661, 4.057, 23.497], [5.732, 7.634, 18.206], [1.033, 0.361, 18.327], [4.708, 5.81, 23.884], [6.214, 0.691, 18.174], [2.265, 5.81, 23.928], [4.431, 3.927, 19.746], [4.134, 7.027, 15.338], [6.854, 9.131, 16.288], [4.71, 9.312, 23.878], [6.071, 5.807, 22.405], [5.673, 4.054, 18.133], [2.496, 3.592, 11.756], [4.83, 3.633, 12.95], [9.634, 7.079, 16.252], [8.87, 0.091, 17.671], [3.594, 9.632, 19.292], [5.834, 2.272, 15.273], [8.162, 3.251, 14.713], [8.107, 3.03, 16.833], [5.505, 5.84, 20.139], [2.275, 7.549, 11.97], [3.91, 9.1, 12.422], [2.352, 8.691, 16.412], [1.651, 10.434, 14.699], [3.086, 1.32, 15.885], [1.548, 5.816, 18.443], [6.506, 0.575, 15.938], [6.197, 7.395, 14.608], [1.889, 2.562, 17.5]]}, "structure_after_r2SCAN": {"cell_angstrom": [10.5, 10.5, 29.0], "elements": "Si Si O O Si O Si O Si Si O O O O O O Si O O Si O O Si O O O O O Si O O O O Si O O Si Si O O Si O Si Si O O Si Si O O O O O O Si O O O O O O O Si O O Si O Si Si O O Si O O O Hf Hf O Hf Hf O Hf Hf O O O O O O Hf O O O O O O O O O Hf Hf O O O Hf Hf O O O Hf O O O O Hf O Hf O O Hf Hf O Hf Hf Hf Hf O O O O O Hf O Hf O O O O O Hf O O O Hf O O O La O O O La O O La O O La O Mg Mg La La", "tags": "1010111100011110001000011011000000011001111000111010100111000110000100011122122211121221221112212221211211121222212111221211212111222211212111221111111111111111111", "positions_angstrom": [[0.906, 4.24, 11.605], [3.743, 7.962, 6.107], [-0.168, 1.781, 15.36], [6.683, 7.696, 8.002], [9.064, 0.755, 15.452], [1.145, 7.688, 9.503], [7.227, 10.061, 11.67], [2.73, 5.663, 9.19], [7.82, 4.75, 7.16], [2.595, 2.684, 7.436], [5.491, 1.182, 6.273], [3.657, 1.197, 13.232], [7.618, 6.028, 12.638], [6.118, 0.261, 12.674], [6.535, 9.961, 10.184], [7.615, 5.301, 8.678], [2.109, 6.927, 8.416], [10.08, 1.79, 8.273], [6.447, 6.825, 10.421], [6.416, 6.373, 8.886], [4.412, 10.348, 8.235], [3.906, 3.559, 7.756], [4.159, 0.345, 6.699], [10.045, 9.666, 9.947], [7.421, 8.517, 12.161], [9.396, 4.462, 6.997], [3.916, 6.132, 12.162], [4.4, 0.739, 10.705], [6.806, 7.455, 6.39], [1.114, 6.364, 7.284], [6.284, 1.548, 8.77], [2.072, 2.208, 8.873], [2.573, 7.153, 5.255], [4.028, 4.717, 8.877], [5.128, 5.672, 8.224], [0.341, 3.808, 10.108], [10.019, 8.141, 9.527], [6.64, 1.864, 7.204], [7.368, 5.939, 6.135], [2.322, 4.143, 14.816], [2.24, 7.53, 15.423], [0.935, 5.842, 11.957], [10.202, 10.541, 11.291], [9.496, 8.738, 6.462], [3.752, 9.564, 5.807], [1.523, 3.654, 6.763], [4.482, 0.24, 12.27], [0.561, 2.316, 9.481], [4.58, 4.248, 10.314], [0.493, 5.216, 5.067], [8.645, 0.319, 11.736], [6.892, 3.44, 6.927], [0.114, 3.721, 12.905], [9.544, 8.254, 8.023], [1.056, 6.641, 5.692], [9.096, 7.25, 10.511], [0.706, 9.802, 12.275], [0.384, 1.407, 10.788], [3.296, 7.754, 7.671], [2.926, 1.389, 6.546], [8.011, 1.134, 6.807], [1.516, 7.488, 13.914], [3.982, 4.543, 11.834], [10.473, 7.84, 5.51], [5.292, 7.533, 5.774], [9.605, 1.288, 6.779], [10.063, 10.273, 6.397], [5.384, 0.386, 9.463], [0.107, 3.94, 6.059], [7.954, 8.522, 5.92], [10.096, 2.412, 5.67], [7.724, 7.042, 11.435], [3.039, 2.368, 18.653], [8.013, 2.423, 18.74], [1.3, 4.382, 21.453], [8.019, 0.881, 22.835], [6.498, 2.895, 17.383], [4.018, 7.887, 21.259], [2.773, 0.884, 22.844], [5.434, 2.633, 21.734], [-0.265, 8.012, 17.525], [1.274, 9.386, 17.962], [3.836, 2.81, 14.554], [9.27, 4.386, 21.249], [-0.092, 2.613, 19.598], [9.269, 0.884, 21.252], [4.069, 2.637, 23.211], [5.362, 9.603, 19.598], [4.018, 0.887, 21.257], [0.186, 6.134, 21.734], [-0.415, 6.174, 19.608], [6.717, 6.247, 15.556], [7.663, 7.593, 17.793], [9.267, 7.885, 21.25], [1.299, 7.886, 21.454], [9.689, 9.799, 14.987], [9.317, 2.636, 23.209], [6.877, 9.634, 23.258], [6.876, 6.129, 23.264], [6.598, 9.536, 17.647], [5.433, 9.634, 21.736], [-0.33, 4.573, 17.526], [7.98, 1.337, 14.401], [1.626, 2.634, 23.27], [9.118, 7.987, 19.185], [9.3, 0.899, 18.968], [9.558, 5.615, 14.65], [1.627, 9.634, 23.269], [0.014, 9.512, 19.643], [2.771, 7.884, 22.846], [6.548, 0.883, 21.443], [4.019, 4.391, 21.259], [1.298, 0.884, 21.456], [1.289, 6.372, 16.023], [0.186, 2.633, 21.738], [5.384, 2.684, 19.601], [6.132, 6.145, 17.483], [8.007, 9.756, 19.138], [9.318, 9.63, 23.209], [8.022, 7.88, 22.836], [9.11, 4.229, 19.088], [6.875, 2.631, 23.258], [4.308, 0.961, 19.125], [3.948, 8.038, 19.163], [0.185, 9.633, 21.738], [0.911, 5.391, 14.124], [6.549, 4.384, 21.444], [2.161, 7.582, 18.548], [7.315, 4.924, 18.502], [2.283, 4.832, 18.39], [6.545, 7.882, 21.451], [2.771, 4.383, 22.845], [9.317, 6.131, 23.206], [8.022, 4.381, 22.834], [5.146, 8.008, 17.562], [0.397, 0.668, 17.722], [4.068, 6.134, 23.221], [5.648, 0.845, 17.552], [1.625, 6.134, 23.265], [3.907, 4.233, 19.108], [3.772, 7.176, 15.227], [6.563, 9.23, 15.537], [4.07, 9.636, 23.215], [5.431, 6.131, 21.742], [5.02, 4.38, 17.368], [2.488, 3.835, 11.706], [4.838, 3.81, 12.978], [8.907, 7.626, 15.613], [8.294, 0.494, 16.91], [2.975, 9.957, 18.82], [5.543, 2.418, 15.45], [8.061, 3.862, 14.127], [7.862, 3.621, 16.222], [4.916, 6.165, 19.468], [2.32, 7.788, 11.806], [4.062, 9.204, 12.491], [1.992, 9.023, 16.028], [1.399, 10.77, 14.459], [2.722, 1.606, 15.697], [0.909, 6.118, 17.978], [6.292, 0.601, 14.946], [5.547, 7.415, 13.977], [1.273, 2.918, 17.154]]}, "run_times": ["melt and quench of 2 cells with the learned potential PET-MAD, 64 runs (163 atoms): 2,056 to 5,463 s each on 4 vCPUs (AMD EPYC, Intel Xeon).", "r²SCAN relaxation, 126 runs (163 atoms): 130 to 1,142 s each on 16 vCPUs (AMD EPYC, Intel Xeon).", "HSE06 single point, 4 runs (163 atoms): 418 to 1,018 s each on 16 vCPUs (AMD EPYC, Intel Xeon)."]}